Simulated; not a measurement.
{"formula": "SrLaBi2S6", "space_group": "P2_1/c", "property": "orbital make-up of the electronic states", "method": {"name": "r²SCAN+rVV10, with Löwdin's projections of the states", "program": "our DFT code", "known_error": "In our tests on 61 crystals, our DFT code and VASP agreed within 0.05 eV on a centre and 1 point on a share nine times in ten, but another choice of orbitals often changes a share by 10 to 60% of itself, and typically moves a centre by 0.1 eV, or by 0.3 for an early metal's d and 0.7 for a metal's p."}, "notes": ["Our DFT code projects the states on free atoms' orbitals, made orthogonal by Löwdin's method, and our own script averages over energy, so counts and shares are approximate.", "A shell's centre is the mean energy of the middle 80% of its filled states, over all its element's atoms, and its marks are the means around their 10% and 90% points. Its count includes its share of the bonds, so a formally empty shell has one too.", "Energies are from the valence-band top, and states are counted down to −12 eV, or −17 for La 5d, Bi 6s, Bi 6p and S 3p. A shell may have gaps between its marks, so its centre is a mean and needn't be a level. Weight in a distant band can pull a mark far out, and the centre too.", "The shares of the highest filled and the lowest empty state are means over any states that are degenerate with them. Those within 0.3 eV can differ, since a flatter band nearby can outweigh that state.", "The rest of the states lies in shells that aren't named, such as most elements' outer s, or in no orbital, as between the atoms. Most metals' empty p shells aren't projected on, so their neighbours' counts and shares take in part of that weight.", "The empty d shell of Sr is projected on for the shares, and not for the counts.", "The d shells of Sr and La are wide enough to take in part of the neighbours' states, so their weight in the filled states can be too high.", "The f shell of La is empty in the free atom, so its count is mixed in from other states, and its weight in the filled states depends much on the projection.", "These states are calculated without spin–orbit coupling, which would split Bi 6p.", "The remaining notes are on the crystal's structure and ground state.", "Without spin–orbit coupling, the gap in r²SCAN+rVV10 of a compound of Pb, Bi or Po can be far wider than the real one, as it is in PbTe and Bi₂Te₃.", "With spin–orbit coupling a gap in r²SCAN+rVV10 is usually too narrow, so it needn't be nearer the real one than the gap without."], "caution": "The crystal's structure or ground state is in some doubt; see the notes after the results.", "structure": {"cell": {"a": 4.177, "b": 14.772, "c": 16.105, "beta": 92.93}, "sites": [["Sr", "4e", 0.2079, 0.2216, 0.328], ["La", "4e", 0.1857, 0.1254, 0.5914], ["Bi", "4e", 0.2531, 0.6284, 0.4704], ["Bi", "4e", 0.2805, 0.5158, 0.7009], ["S", "4e", 0.1561, 0.5428, 0.2008], ["S", "4e", 0.1864, 0.085, 0.9102], ["S", "4e", 0.2342, 0.1749, 0.1331], ["S", "4e", 0.2866, 0.7093, 0.0288], ["S", "4e", 0.2997, 0.6717, 0.7779], ["S", "4e", 0.3431, 0.0118, 0.4473]], "relaxed_in": "r²SCAN+rVV10", "starting_structure": "a guess, made by putting other elements into another crystal's structure, and relaxing or resizing it with learned potentials"}, "values": {"filled_shells": {"La 5d": {"electrons_per_atom": 1.8, "centre_eV": null, "lower_mark_eV": null, "upper_mark_eV": -1.6}, "La 4f": {"electrons_per_atom": 0.2, "centre_eV": -2.07, "lower_mark_eV": -4.3, "upper_mark_eV": -0.7}, "Bi 6s": {"electrons_per_atom": 1.9, "centre_eV": -10.53, "lower_mark_eV": -14.0, "upper_mark_eV": -3.5}, "Bi 6p": {"electrons_per_atom": 2.2, "centre_eV": null, "lower_mark_eV": null, "upper_mark_eV": -2.2}, "S 3p": {"electrons_per_atom": 4.7, "centre_eV": -2.8, "lower_mark_eV": -5.2, "upper_mark_eV": -1.3}}, "shares_within_0.3_eV_of_the_valence_band_top_percent": {"S 3p": 82, "Bi 6p": 5, "La 5d": 4, "La 4f": 3, "Bi 6s": 2, "Sr 4d": 1, "the rest": 3}, "shares_within_0.3_eV_of_the_conduction_band_bottom_percent": {"Bi 6p": 58, "S 3p": 19, "Sr 4d": 3, "La 5d": 2, "Bi 6s": 1, "La 4f": 1, "the rest": 16}, "shares_of_the_highest_filled_state_percent": {"S 3p": 83, "Bi 6p": 4, "La 5d": 4, "La 4f": 3, "Bi 6s": 3, "Sr 4d": 1, "the rest": 3}, "shares_of_the_lowest_empty_state_percent": {"Bi 6p": 59, "S 3p": 16, "Sr 4d": 3, "La 5d": 2, "Bi 6s": 1, "the rest": 18}}, "ground_state": {"method": "r²SCAN+rVV10", "program": "our DFT code", "energy_above_hull_meV_per_atom": 0, "magnetic_order": "none"}, "notes_on_the_results": {"notes": ["Part of La 5d lies far down, among the s bands, which pull its lower mark down to −12.6 eV, and can pull its centre too, which comes out at −4.18 eV, so neither is given as a value.", "Part of Bi 6p lies far down, among the s bands, which pull its lower mark down to −12.6 eV, and can pull its centre too, which comes out at −4.84 eV, so neither is given as a value.", "The remaining notes are on the crystal's structure and ground state.", "The ground state's band edges weren't searched for again with spin–orbit coupling, so its gap with that may be too wide."]}, "run_times": {"this_property": ["Our DFT code, r²SCAN+rVV10 single point with density of states, 2 runs (40 atoms, 63 k-points, 208-point k-mesh for the density of states): 2.8 to 4.2 min each on 16 vCPUs (AMD EPYC).", "Of these, the runs added for the analysis of the shells (methods run: r²SCAN+rVV10) used 45 vCPU-minutes.", "Of these, the runs added for the analysis of the band edges (methods run: r²SCAN+rVV10) used 68 vCPU-minutes.", "A calculation may also rest on runs that weren't added for it."]}}